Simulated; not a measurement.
{"formula": "SiO2", "space_group": "P6_222", "property": "effective masses", "method": {"name": "r²SCAN without spin–orbit coupling or phonons, as the bare bands' conductivity masses, averaged over each edge's carriers at 300 K", "program": "The DFT code and BoltzTraP2 26.3.1"}, "notes": ["A carrier's mass is the harmonic mean over directions.", "The distance to the next band is the least at one k-point, among the states within 0.1 eV of the edge.", "Coordinates of k are in the reciprocal axes of the conventional cell.", "The remaining notes are on the crystal's structure and ground state.", "A real form can lie above another if it is made at high pressure or temperature. DFT can also misrank two forms, as r²SCAN puts rutile above anatase, and hcp Co above bcc.", "The gap in r²SCAN is typically 20 to 30% too narrow, by our tests."], "caution": "Some of these results are doubtful; see the notes after them.", "values": {"electron_mass_mₑ": 0.53, "electron_masses_by_direction_mₑ": {"in the ab plane": 0.54, "along c": 0.52}, "electron_density_of_states_mass_mₑ": 0.53, "effective_density_of_conduction_states_at_300_K_per_cm3": 9.6e+18, "conduction_bottom_at": "Γ", "distance_to_the_next_conduction_band_eV": 3.27, "hole_mass_mₑ": 3.5, "hole_masses_by_direction_mₑ": {"in the ab plane": 4.8, "along c": 2.3}, "hole_density_of_states_mass_mₑ": 9.0, "effective_density_of_valence_states_at_300_K_per_cm3": 6.8e+20, "valence_top_at": "near k = (0, 0, 0.43)", "distance_to_the_next_valence_band_eV": 0.0}, "measured": ["Measured on SiO2 (amorphous): electron mass 0.5 m_e (film, tunnelling effective mass, thermally grown thin oxide, Fowler-Nordheim tunnelling)."], "structure": {"cell": {"a": 5.06, "c": 5.54}, "sites": [["Si", "3c", 0.5, 0, 0], ["O", "6j", 0.2083, 0.4166, 0.5]], "relaxed_in": "r²SCAN", "starting_structure": "a measured one from the Crystallography Open Database"}, "ground_state": {"method": "r²SCAN", "program": "dft", "energy_above_hull_meV_per_atom": 10, "magnetic_order": "none"}, "notes_on_the_results": {"notes": ["The remaining notes are on the crystal's structure and ground state.", "The crystal lies 10 meV per atom above another structure of this formula, a measured one (COD 9005017) in space group P3_221."], "on_the_method": {"known_error": "We have no test on bands as narrow as its holes', whose masses depend strongly on the functional, and whose real carriers often hop as small polarons, while in our tests the electrons' masses of 12 semiconductors were 8% off HSE06's."}}, "run_times": {"this_property": ["r²SCAN single point with band energies, 3 runs (9 atoms, 100 k-points): from 2 s (bands at 1 k-point) to 10 s (bands at 66 k-points) on 4 vCPUs, summing to 17 s.", "r²SCAN single point with band energies, 3 runs (9 atoms, 100 k-points): from 4 s (bands at 221 k-points) to 6 s (bands at 320 k-points) on 16 vCPUs (AMD EPYC), summing to 15 s.", "BoltzTraP2, band interpolation and Boltzmann transport (9 atoms, 4 bands, 297 irreducible k-points): 6 s on 4 vCPUs (Intel Xeon).", "Together these used 5.5 vCPU-minutes."]}}